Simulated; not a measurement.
{"formula": "Ca3Ni2As3", "space_group": "Cmcm", "property": "relaxed structure and formation energy", "method": {"name": "r²SCAN", "program": "dft", "known_error": "On compounds other than oxides and halides in our tests, it missed measured formation enthalpies by 0.06 eV per atom and volumes by 1.6% on average. Its competing phases and elements may have used any of our builds. Put on one zero, their energies agreed within 0.13 meV per atom in nine of ten, but about one magnetic run in fifty ended in another state."}, "notes": ["A learned potential took the relaxation's first steps, and DFT finished it. No distortion of lower symmetry was looked for, except any that an order of spins or orbitals brings, so the crystal may be unstable against one.", "The hull is built from a list of measured and predicted phases of these elements, in the same method. Most of those were relaxed by a learned potential and then loosely by DFT, which in a few left the potential's cell as it was.", "In our tests the cohesive energies of 22 transition metals missed by 0.4 eV per atom on average, and a compound carries its elements' errors in proportion.", "The states at the Fermi level are averaged over about 0.1 eV.", "A label such as Ca1 counts that element's sites, in the structure's order.", "The formation energy is relative to fcc Ca, ferromagnetic fcc Ni and black As (not its usual form).", "Our list of phases has no other structure of this formula, so none was compared."], "values": {"formation_energy_eV_per_atom": -0.951, "energy_above_hull_meV_per_atom": 58, "cohesive_energy_eV_per_atom": 3.97, "band_gap_eV": 0.0, "states_at_fermi_level_per_eV_per_atom": 0.46, "unenhanced_sommerfeld_coefficient_mJ_per_K2_per_mol_of_atoms": 1.09, "density_g_per_cm3": 4.88, "volume_Å3_per_atom": 19.66, "magnetic_order": "none", "dimensions_of_bonding": 3, "is_polar": false, "nearest_neighbours_Å": {"Ni–As": 2.35, "Ca–As": 2.91, "Ca–Ni": 3.01}, "neighbours": {"Ca1": "5 As (2 at 2.91, 2 at 2.95 and 1 at 3.30 Å), 4 Ni at 3.11 Å and 6 Ca (2 at 3.61 and 4 at 3.77 Å)", "Ca2": "4 Ni (2 at 3.01, 1 at 3.21 and 1 at 3.23 Å), 7 As (4 at 3.03, 1 at 3.14 and 2 at 3.28 Å) and 4 Ca (1 at 3.44, 1 at 3.61 and 2 at 3.77 Å)", "Ni": "4 As (2 at 2.35, 1 at 2.46 and 1 at 2.53 Å) and 6 Ca at 3.01 to 3.23 Å", "As1": "2 Ni at 2.53 Å (119° apart) and 7 Ca (2 at 2.95, 4 at 3.03 and 1 at 3.30 Å)", "As2": "3 Ni (2 at 2.35 and 1 at 2.46 Å) and 6 Ca at 2.91 to 3.28 Å"}, "shortest_distances_of_other_pairs_Å": {"Ni–Ni": 3.45}, "lowest_mixture_of_other_formulas": [{"formula": "Ca4As3", "space_group": "Pbam", "share_of_atoms": 0.438, "formation_energy_eV_per_atom": -1.372, "structure_is_from": "the Materials Project"}, {"formula": "CaNi3As2", "space_group": "C2/m", "share_of_atoms": 0.375, "formation_energy_eV_per_atom": -0.635, "structure_is_from": "Alexandria"}, {"formula": "CaNiAs", "space_group": "P6_3/mmc", "share_of_atoms": 0.188, "formation_energy_eV_per_atom": -0.908, "structure_is_from": "our own calculations"}], "energy_above_that_mixture_meV_per_atom": 58}, "structure": {"cell": {"a": 4.144, "b": 10.793, "c": 14.066}, "sites": [["Ca", "4c", 0, 0.1439, 0.25], ["Ca", "8f", 0, 0.4209, 0.1062], ["Ni", "8f", 0, 0.2804, 0.5952], ["As", "4c", 0, 0.8383, 0.25], ["As", "8f", 0, 0.1413, 0.0433]], "relaxed_in": "r²SCAN", "before_relaxation": {"source": "a calculated one from the Alexandria database", "space_group": "Cmcm", "cell": {"a": 4.197, "b": 10.735, "c": 14.169}, "sites": [["Ca", "4c", 0, 0.1401, 0.25], ["Ca", "8f", 0, 0.419, 0.1074], ["Ni", "8f", 0, 0.2844, 0.5956], ["As", "4c", 0, 0.8354, 0.25], ["As", "8f", 0, 0.1373, 0.0412]]}}, "notes_on_the_results": {"notes": ["Through its 5 As, Ca1 shares faces with 2 Ca, edges with 4 Ca and 4 Ni, and corners with 14 Ca (Ca–As–Ca 89 to 135°) and 4 Ni. Through its 7 As, Ca2 shares faces with 4 Ca and 3 Ni, edges with 7 Ca and 1 Ni, and corners with 10 Ca and 8 Ni. Through its 4 As, Ni shares faces with 3 Ca, edges with 3 Ca and 2 Ni, and corners with 10 Ca and 3 Ni (Ni–As–Ni 119 to 123°).", "The relaxed crystal is itself among the listed phases, one from Alexandria.", "No lower state came from starting with parallel or opposed spins."]}, "run_times": {"relaxation_and_ground_state": ["The learned potential PET-OMat, first guess at the structure, which DFT may not use (16 atoms): 10 s on 4 vCPUs (Intel Xeon).", "r²SCAN single point, 9 runs: from 26 s (16 atoms, 120 k-points, spin-polarised, light settings) to 1.9 min (32 atoms, 90 k-points, spin-polarised, light settings) on 4 vCPUs, summing to 7.5 min.", "r²SCAN single point, 3 runs (spin-polarised, light settings): from 15 s (16 atoms, 120 k-points) to 25 s (32 atoms, 60 k-points) on 16 vCPUs, summing to 58 s.", "r²SCAN relaxation (16 atoms, 180 k-points, 6 steps): 20 s on 16 vCPUs (AMD EPYC).", "r²SCAN single point with band energies (16 atoms, 180 k-points, bands at 150 k-points): 4 s on one H100 GPU.", "Together these used 52 vCPU-minutes and 4 s of an H100."]}}